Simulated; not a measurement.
{"formula": "HfSnF6", "space_group": "Fm-3m", "property": "spin–orbit splittings at the band edges", "method": {"name": "r²SCAN with spin–orbit coupling", "program": "dft", "known_error": "In our tests on 11 semiconductors with no atom heavier than tellurium, r²SCAN's split-off energies were typically 5% under the measured ones (in Carrier and Wei, arXiv:cond-mat/0403409), while its gaps are usually too narrow, and its spin splittings have had only one test against measurement (Sakano et al., arXiv:1205.3005)."}, "notes": ["The bands, and so the gap, were made self-consistent with spin–orbit coupling, with no atom moved.", "The crystal has an inversion, which with time reversal keeps every level twofold, so no band's spins are split.", "The remaining notes are on the crystal's structure and ground state.", "The gap of a halide in r²SCAN is typically 25 to 35% too narrow, by our tests.", "With spin–orbit coupling a gap in r²SCAN is usually too narrow, so it needn't be nearer the real one than the gap without."], "caution": "The crystal's structure or ground state is in some doubt; see the notes after the results.", "structure": {"cell": {"a": 8.804}, "sites": [["Hf", "4a", 0, 0, 0], ["Sn", "4b", 0.5, 0.5, 0.5], ["F", "24e", 0.2277, 0, 0]], "relaxed_in": "r²SCAN", "starting_structure": "a calculated one, made by putting other elements into a structure from the Materials Project or the Crystallography Open Database and relaxing it with the learned potential PET-OMat"}, "values": {"r²SCAN_gap_without_the_coupling_eV": 4.93, "r²SCAN_gap_with_the_coupling_eV": 4.81, "valence_top_at": "L", "conduction_bottom_at": "L", "valence_spin_splitting_meV": 0, "valence_spin_splitting_coefficient_α_eV_Å": 0, "conduction_spin_splitting_meV": 0, "conduction_spin_splitting_coefficient_α_eV_Å": 0}, "ground_state": {"method": "r²SCAN", "program": "dft", "energy_above_hull_meV_per_atom": 75, "magnetic_order": "none"}, "notes_on_the_results": {"notes": ["Without the coupling, neither edge is a threefold level that lies clear of the other bands, so no split-off energy is given.", "The remaining notes are on the crystal's structure and ground state.", "The crystal lies 75 meV per atom above another structure of this formula, one built by analogy with a form of ZrSnF₆, in space group P2/c."]}, "run_times": {"this_property": ["r²SCAN+SOC single point with band energies (8 atoms, 4×4×4 k-mesh, with a search for the band edges over many further k-points): 6 s on 16 vCPUs (AMD EPYC)."]}}